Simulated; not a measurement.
{"formula": "Rb2MgTlSb2", "space_group": "Ibam", "property": "electric field gradients and quadrupole couplings", "method": {"name": "r²SCAN+rVV10", "program": "dft", "known_error": "In our tests on 74 crystals, 83 quadrupole couplings of various elements lay typically 10% from the measured ones, and within 25% four times in five, though small ones can be far off."}, "notes": ["The gradients are for atoms at rest. Vzz is the tensor's principal value of largest size. A coupling is the size of eQVzz/h, for the isotope's tabulated quadrupole moment Q (Stone, IAEA, INDC(NDS)-0833, 2021).", "Spin–orbit coupling is left out, which can move the gradients at and beside Tl and Sb. In our tests it moved some heavy elements' by next to nothing, and Bi's in Bi₂Se₃ by over half.", "We haven't compared a gradient at Tl with measurement, so the known error doesn't cover it."], "caution": "Some of these results are doubtful; see the notes after them.", "structure": {"cell": {"a": 7.196, "b": 16.639, "c": 7.157}, "sites": [["Rb", "8j", 0.2298, 0.3286, 0], ["Mg", "4a", 0, 0, 0.25], ["Tl", "4b", 0.5, 0, 0.25], ["Sb", "8j", 0.2251, 0.1002, 0]], "relaxed_in": "r²SCAN+rVV10", "starting_structure": "a calculated one from the Alexandria database"}, "values": {"sites": {"Rb": {"Vzz_1e21_V_per_m2": -0.7, "asymmetry": 0.28, "isotope": "87Rb", "quadrupole_coupling_size_MHz": 2.25, "highest_NQR_line_MHz": 1.14}, "Mg": {"Vzz_1e21_V_per_m2": 0.31, "asymmetry": 0.12, "isotope": "25Mg", "quadrupole_coupling_size_MHz": 1.49, "highest_NQR_line_MHz": 0.447}, "Tl": {"Vzz_1e21_V_per_m2": -4.31, "asymmetry": 0.5}, "Sb": {"Vzz_1e21_V_per_m2": 22.2, "asymmetry": 0.48, "Vzz_axis": "at 83° to its shortest bond (to Mg)", "isotope": "121Sb", "quadrupole_coupling_size_MHz": 292, "highest_NQR_line_MHz": 84.1}}}, "ground_state": {"method": "r²SCAN+rVV10", "program": "dft", "energy_above_hull_meV_per_atom": 30, "magnetic_order": "none"}, "notes_on_the_results": {"notes": ["By Löwdin's projections, Sb's p orbital along the axis of Vzz holds 1.22 electrons, and the two across it 1.54 each on average. These counts move charge from anions to cations, so they compare only between sites with like neighbours, and to about 0.03 electron. In our tests such counts followed large changes of a gradient, but not always those of about 10%.", "At Rb, Mg and Tl, a coarser mesh of k-points may change the gradient by up to a quarter, or by 0.04 × 10²¹ V/m² where it is small."]}, "run_times": {"this_property": ["r²SCAN+rVV10 single point with electric field gradients, 2 runs (12 atoms): 12 s (480 k-points) and 16 s (200 k-points) on 16 vCPUs.", "r²SCAN+rVV10 single point (12 atoms, 200 k-points): 26 s on 16 vCPUs (Intel Xeon).", "Together these used 14 vCPU-minutes."]}}